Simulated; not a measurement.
{"material": "amorphous Al₇₉Si₁₆Ti₅ oxide", "family": "silicate glasses and oxynitrides", "design": {"base": "Al", "second": "Si", "second_percent": 16, "third": "Ti", "third_percent": 5, "fourth": null, "fourth_percent": 0, "nitrogen": 0}, "nominal_atomic_percent": {"Al": 30.33, "O": 61.61, "Si": 6.14, "Ti": 1.92}, "method": "One cell of this glass, which learned potentials quenched from the melt and DFT then relaxed. One cell's values scatter about the glass's. Springs kept the hot anions from pairing. So fast a quench leaves more disorder than a real glass has, and the composition may really crystallise or unmix. VASP then calculated the cells in r²SCAN+rVV10 at one k-point, without spin. A cell counts as relaxed if no force is over 0.15 eV/Å. A learned potential proposes how the ions follow a strain or a field, and directions in which it slides are pinned. That can leave one cell's modulus a fifth too high. The moduli are Voigt's averages, an upper bound. Neighbours are counted within 1.32 times the cation's usual distance to its three nearest anions, and their means are over the cations. The mean bond length averages each kind of bond's median. The formation energy is from the elements' crystals and molecules, whose runs had their own cutoff and k-meshes, with no correction. The electrons' responses are plain r²SCAN's. The spectrum is of independent electrons on a finer mesh, with the empty bands raised by HSE06's shift. Tauc's line is fitted where α is 30,000 to 200,000 per cm, and no gap is given where it ends well below the cells' lowest transitions. The index is at 633 nm, from ε∞ in a finite field, with that spectrum's dispersion.", "check_against_measurements": {"summary": "Against measurements on dense films and bulk glasses of oxides and oxynitrides, this method's mean error, and its root-mean-square error in a change, were: density 1% low and 5% (45 cases); Young's modulus 18% low and 21% (29 cases); index 1% high and 3% (34 cases); dielectric constant κ 3% low and 37% (76 cases); Tauc gap 13% low and 23% (31 cases, and 1 with no value). Over amorphous materials of all sorts, they were 1% high and 2% for 50 bond lengths, and 1% high and 13% for 53 coordination numbers. No formation energy or thermal conductivity was compared.", "properties": {"density": {"bar": "met", "least_change_taken_as_resolved": "12%"}, "Young's modulus": {"bar": "missed, with an error in a change of 21% (23% among films), against a bar of 11% and 64% for predicting no change", "least_change_taken_as_resolved": "26%"}, "refractive index": {"bar": "missed, with an error in a change of 4.1% among films, against a bar of 3.5% and 19% for predicting no change", "least_change_taken_as_resolved": "7%"}, "dielectric constant κ": {"bar": "missed, with an error in a change of 37% (45% among films), against a bar of 15% and 90% for predicting no change", "least_change_taken_as_resolved": "45%"}, "Tauc gap": {"bar": "missed, with an error in a change of 23%, against a bar of 9% and 39% for predicting no change", "least_change_taken_as_resolved": "26%"}, "mean bond length": {"bar": "missed, with an error in a change of 2.7% among films, against a bar of 2% and 22% for predicting no change", "least_change_taken_as_resolved": "4%"}, "mean coordination number": {"bar": "missed, with an error in a change of 13% (15% among films), against a bar of 10% and 69% for predicting no change", "least_change_taken_as_resolved": "17%"}}}, "atoms_in_the_cell": {"Al": 30, "O": 61, "Si": 6, "Ti": 2}, "density_g_per_cm3": 3.203, "youngs_modulus_gpa": 148.505, "mean_coordination": 4.658, "mean_bond_length_angstrom": 1.801, "formation_energy_ev_per_atom": -3.176, "static_dielectric_constant": 8.411, "refractive_index": 1.711, "tauc_gap_ev": 3.521, "bulk_modulus_gpa": 110.517, "shear_modulus_gpa": 58.19, "electronic_dielectric_constant": 2.876, "hse06_gap_between_levels_at_gamma_ev": 4.13, "failures": [], "structure_from_the_learned_potential": {"cubic_cell_side_angstrom": 10.212, "positions_angstrom": {"Al": [[3.38, 5.53, 7.239], [9.032, 9.556, 1.015], [9.48, 1.326, 3.576], [4.533, 2.107, 0.933], [7.087, 2.919, 4.826], [1.264, 8.421, 0.319], [6.751, 2.758, 7.977], [10.118, 8.824, 6.393], [6.0, 5.769, 8.855], [6.948, 9.995, 5.478], [4.238, 8.0, 9.396], [6.496, 9.867, 0.53], [4.204, 2.599, 6.005], [5.181, 6.385, 1.769], [8.472, 6.816, 1.483], [8.626, 4.821, 6.215], [8.663, 4.653, 9.409], [7.314, 2.333, 0.673], [9.437, 4.376, 3.486], [7.148, 6.044, 3.889], [5.347, 1.376, 3.206], [8.354, 7.698, 8.681], [2.084, 8.174, 4.02], [0.088, 3.887, 1.152], [4.758, 0.766, 8.645], [3.828, 9.267, 1.855], [5.126, 8.289, 4.363], [2.432, 1.096, 3.775], [6.247, 6.836, 6.361], [2.474, 4.091, 10.169]], "O": [[9.745, 0.348, 6.978], [1.659, 1.36, 8.219], [9.355, 9.869, 2.857], [2.981, 1.425, 5.451], [0.971, 3.043, 6.332], [7.738, 6.187, 5.658], [7.45, 3.459, 6.445], [8.484, 9.494, 9.032], [3.533, 7.57, 7.777], [6.82, 7.147, 8.071], [5.974, 1.621, 9.786], [2.088, 6.803, 3.04], [1.207, 7.392, 9.174], [3.619, 1.798, 2.682], [9.559, 5.366, 2.087], [8.424, 7.347, 3.329], [2.541, 9.625, 3.058], [9.923, 2.834, 2.743], [7.95, 0.74, 0.988], [5.729, 10.076, 4.127], [1.674, 5.835, 6.495], [5.995, 8.537, 5.942], [6.846, 6.034, 2.089], [0.289, 4.798, 9.777], [4.074, 3.564, 0.155], [4.742, 7.966, 2.589], [5.6, 6.566, 4.577], [7.529, 8.5, 1.022], [3.051, 8.48, 0.474], [6.08, 2.487, 1.979], [9.612, 7.556, 7.45], [5.145, 0.199, 1.62], [1.805, 4.654, 1.509], [4.12, 5.237, 2.48], [5.027, 6.57, 10.139], [8.398, 6.384, 9.917], [0.85, 10.189, 0.215], [3.446, 8.31, 5.201], [0.435, 8.267, 4.638], [3.976, 10.07, 7.366], [5.364, 9.359, 9.432], [10.041, 4.74, 5.097], [7.095, 0.542, 7.056], [5.06, 2.263, 7.524], [7.729, 4.297, 3.95], [2.539, 5.099, 8.724], [6.884, 4.263, 8.992], [5.135, 5.618, 7.28], [3.401, 1.006, 10.004], [5.409, 2.481, 4.697], [0.774, 1.039, 4.446], [7.956, 1.448, 4.449], [10.006, 8.05, 1.181], [8.61, 3.488, 0.547], [2.01, 4.36, 4.019], [1.631, 9.286, 6.647], [9.293, 4.977, 7.771], [3.245, 4.079, 6.157], [8.527, 9.133, 5.263], [8.298, 2.009, 8.635], [1.334, 2.609, 0.279]], "Si": [[8.445, 0.558, 7.97], [9.217, 8.6, 3.897], [1.537, 4.416, 5.585], [3.183, 8.845, 6.778], [2.568, 5.286, 2.792], [1.767, 1.207, 9.818]], "Ti": [[0.746, 5.922, 8.348], [1.26, 1.303, 6.472]]}}, "structure_relaxed_by_dft": {"cubic_cell_side_angstrom": 10.204, "positions_angstrom": {"Al": [[3.375, 5.535, 7.229], [9.04, 9.553, 1.007], [9.47, 1.323, 3.572], [4.534, 2.106, 0.93], [7.079, 2.921, 4.817], [1.269, 8.405, 0.33], [6.744, 2.75, 7.972], [10.11, 8.812, 6.391], [5.986, 5.757, 8.855], [6.931, 9.988, 5.473], [4.238, 8.0, 9.387], [6.5, 9.866, 0.526], [4.197, 2.6, 5.999], [5.176, 6.38, 1.768], [8.467, 6.813, 1.484], [8.619, 4.819, 6.214], [8.66, 4.647, 9.404], [7.313, 2.335, 0.674], [9.438, 4.374, 3.485], [7.141, 6.041, 3.887], [5.343, 1.378, 3.202], [8.337, 7.695, 8.687], [2.08, 8.171, 4.01], [0.094, 3.882, 1.154], [4.757, 0.764, 8.638], [3.831, 9.268, 1.853], [5.121, 8.279, 4.361], [2.423, 1.099, 3.771], [6.239, 6.825, 6.361], [2.469, 4.089, 10.153]], "O": [[9.74, 0.349, 6.962], [1.654, 1.341, 8.217], [9.35, 9.862, 2.851], [2.973, 1.425, 5.446], [0.981, 3.046, 6.352], [7.732, 6.183, 5.656], [7.444, 3.459, 6.438], [8.475, 9.492, 9.02], [3.533, 7.557, 7.768], [6.808, 7.135, 8.072], [5.977, 1.622, 9.772], [2.09, 6.8, 3.028], [1.224, 7.388, 9.17], [3.61, 1.802, 2.678], [9.557, 5.364, 2.087], [8.415, 7.34, 3.331], [2.537, 9.623, 3.052], [9.917, 2.83, 2.742], [7.953, 0.742, 0.981], [5.708, 10.073, 4.128], [1.671, 5.845, 6.481], [5.99, 8.528, 5.942], [6.841, 6.032, 2.086], [0.299, 4.8, 9.773], [4.069, 3.559, 0.144], [4.739, 7.961, 2.584], [5.589, 6.554, 4.578], [7.533, 8.496, 1.018], [3.054, 8.485, 0.469], [6.08, 2.487, 1.978], [9.6, 7.55, 7.459], [5.148, 0.208, 1.616], [1.807, 4.649, 1.503], [4.125, 5.226, 2.487], [5.016, 6.567, 10.136], [8.394, 6.374, 9.913], [0.844, 10.177, 0.23], [3.439, 8.307, 5.191], [0.435, 8.26, 4.637], [3.971, 10.062, 7.364], [5.37, 9.354, 9.423], [10.034, 4.721, 5.103], [7.086, 0.551, 7.047], [5.049, 2.263, 7.518], [7.728, 4.296, 3.946], [2.528, 5.086, 8.704], [6.882, 4.258, 8.986], [5.131, 5.604, 7.273], [3.398, 1.001, 10.002], [5.402, 2.483, 4.694], [0.767, 1.033, 4.447], [7.94, 1.448, 4.435], [10.0, 8.036, 1.183], [8.611, 3.485, 0.547], [1.998, 4.352, 4.01], [1.625, 9.275, 6.646], [9.29, 4.969, 7.769], [3.242, 4.084, 6.143], [8.517, 9.134, 5.261], [8.304, 2.018, 8.621], [1.329, 2.608, 0.281]], "Si": [[8.443, 0.563, 7.958], [9.208, 8.596, 3.896], [1.538, 4.414, 5.584], [3.181, 8.836, 6.77], [2.568, 5.278, 2.788], [1.764, 1.203, 9.816]], "Ti": [[0.74, 5.923, 8.343], [1.255, 1.3, 6.467]]}}, "run_times": ["melt and quench on the learned potential PET-MAD-S 1.6 (with VASP's single points, to correct its pressure), 6 runs (99 atoms): 2,745 to 4,813 s each on 4 vCPUs (Intel Xeon).", "r²SCAN+rVV10 relaxation in VASP, 6 runs (99 atoms): 193 to 397 s each on 16 vCPUs (AMD EPYC, Intel Xeon).", "r²SCAN response to a field in VASP, 4 runs (99 atoms): 474 to 1,323 s each on 16 vCPUs (AMD EPYC, Intel Xeon).", "r²SCAN+rVV10 force constants in VASP, 4 runs (99 atoms): 587 to 740 s each on 16 vCPUs (AMD EPYC, Intel Xeon).", "r²SCAN+rVV10 elastic constants in VASP, 6 runs (99 atoms): 577 to 1,701 s each on 16 vCPUs (AMD EPYC, Intel Xeon).", "HSE06 levels in VASP, 4 runs (99 atoms): 93 to 198 s each on 16 vCPUs (AMD EPYC, Intel Xeon).", "r²SCAN optical spectrum in VASP, 4 runs (99 atoms): 260 to 344 s each on 16 vCPUs (Intel Xeon)."]}